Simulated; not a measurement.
{"molecule": "SbF2Br", "what": "The cross section and rate for the ionisation of bromodifluoroantimony by electrons, with its polarisability, in the gas", "formula": "BrF2Sb", "about": "Each species is calculated as one molecule in vacuum, in its lowest form found. Molecules are chosen to fill series, and some have never been made.", "series": ["The ions of MF2Br, in the gas", "The ions of SbBrX2, in the gas", "The ions of SbF2X, in the gas", "The ions of SbFₙBr, in the gas", "The ions of SbF₃₋ₙBrₙ, in the gas"], "method": {"structure": "The lowest form found of the neutral, a singlet, from starts that the learned potential OrbMol-v2 proposed. It was relaxed in ωB97X-D3(BJ), in PySCF.", "cross_section": "The binary-encounter-Bethe (BEB) model of Kim and Rudd (Phys. Rev. A 50, 3954), a formula with no fitted constant, on the binding and kinetic energies of Hartree–Fock orbitals from PySCF 2.15.1. Those are in def2-TZVP. The level with the largest share (89%) of the orbital that ωB97X-D3(BJ)'s ion lacks is moved to ωB97M-V's vertical ionisation energy, as is any that lies above that, and the others keep Hartree–Fock's energies, which are often too deep. The rates depend strongly on those levels, so they're rougher than the peak. It's the total over all the ions that a collision gives, but leaves out excitation followed by autoionisation. Orbitals of like energies are listed together. Atoms beyond Ne have that basis uncontracted, and SBKJC core potentials, after Huo and Kim (Chem. Phys. Lett. 319, 576). Ionisation from those cores is left out.", "on_G₀W₀'s_levels": "The same sum, on ωB97X-D3(BJ)'s orbitals in that basis, with their binding energies from PySCF's G₀W₀ (density-fitted, by analytic continuation), and with no level moved. Each estimates a band of the photoelectron spectrum, without spin–orbit coupling, though beyond about 20 eV a real band often breaks up into satellites. Levels that DFT puts deeper than 40 eV only keep DFT's energies, and are marked so. A level's make-up is Löwdin's, in the free atoms' orbitals.", "dipole_and_polarisability": "ωB97M-V without its VV10 term, in PySCF, with all electrons in x2c-TZVPPall and diffuse functions. The polarisability is the electronic part alone, from the dipole in small static fields."}, "checks_against_measurements": ["On 13 measured peak cross sections of main-group molecules (etchants, CO2 and halides of Si, Ga, Ge and Sn), BEB on Hartree–Fock's levels is off by a mean of 1.54 Å² (20.6%), and it misses the limits that were set beforehand (20% in values, 50% in their differences, and 85% of those with the right sign). Its mean signed error is -9.8%, and its largest is 3.71 Å². Its differences between related molecules are 38% off, and 10 of the 11 that are clearly not zero have the right sign. On those 13, BEB on G₀W₀'s levels is off by 22.7%, and misses the limits too. On 7 more (alcohols, oxides of nitrogen and C2H2), which are too few to judge, the two are off by 12.5% and 20.6%, or 16.1% and 19.5% with a rough value for SiMe4.", "The rates, and the cross sections away from the peak, aren't checked.", "On 240 measured photoelectron bands up to 20 eV, of 50 small closed-shell molecules with no metal (matched in order), G₀W₀ is off by a mean of 0.24 eV (1.6%) and at most 1.0 eV, which passes the limit of 3% that was set beforehand. On 58 measured first bands of closed shells, many with heavy atoms, G₀W₀ is off by a mean of 0.15 eV (1.3%) and at most 0.5 eV, which passes the limit of 3% that was set beforehand. Radicals' aren't checked.", "On 16 measured polarisabilities (of hydrides, halides, three metallocenes and OsO4), ωB97M-V is off by a mean of 0.31 Å³ (3.6%), which passes the limit of 6% that was set beforehand, as do its trends. It had no case like this one, so this counts as unchecked."], "vertical_ionisation_energy_eV": {"ωB97M-V": 11.01, "PBE0-D3(BJ)": 10.91, "r²SCAN-D4": 10.82, "B2GP-PLYP-D3(BJ)": 11.03, "CCSD(T)": 11.04}, "Hartree–Fock_orbitals_[binding_eV,kinetic_eV,electrons]": [[11.4, 22.7, 2, "moved to the ionisation energy"], [12.2, 19.4, 4], [15.3, 40.1, 2], [17.0, 85.6, 2], [17.4, 82.7, 2], [18.0, 74.9, 4], [18.4, 74.9, 2], [21.6, 47.6, 2], [28.6, 13.1, 2], [42.5, 103.2, 4], [715.2, 1013.4, 4]], "BEB_cross_section_Å²": {"12 eV": 0.125, "15 eV": 1.11, "20 eV": 2.9, "30 eV": 5.74, "50 eV": 8.15, "70 eV": 8.78, "100 eV": 8.69, "200 eV": 7.11, "500 eV": 4.3, "1000 eV": 2.65}, "its_peak": {"eV": 80, "Å²": 8.83}, "BEB_rate_coefficient_for_Maxwellian_electrons_m³_per_s": {"kT = 2 eV": {"value": 1.5e-16, "with_the_methods'_highest_and_lowest_ionisation_energies": [1.5e-16, 1.6e-16]}, "kT = 3 eV": {"value": 1.4e-15, "with_the_methods'_highest_and_lowest_ionisation_energies": [1.4e-15, 1.5e-15]}, "kT = 5 eV": {"value": 1e-14, "with_the_methods'_highest_and_lowest_ionisation_energies": [1e-14, 1e-14]}, "kT = 10 eV": {"value": 5.7e-14, "with_the_methods'_highest_and_lowest_ionisation_energies": [5.7e-14, 5.8e-14]}}, "on_G₀W₀'s_levels": {"G₀W₀_levels_[binding_eV,kinetic_eV,electrons,make-up]": [[11.1, 26.8, 2, "55% Br 4p"], [11.5, 20.6, 2, "94% Br 4p"], [11.7, 25.1, 2, "73% Br 4p"], [14.2, 58.3, 2, "60% F 2p, 24% Br 4p"], [14.7, 86.8, 2, "99% F 2p"], [15.0, 82.9, 2, "98% F 2p"], [15.7, 66.6, 4, "78% F 2p"], [16.3, 74.9, 2, "86% F 2p"], [19.5, 39.8, 2, "43% Sb 5s, 38% F 2p"], [24.8, 13.5, 2, "86% Br 4s"], [36.2, 103.2, 4, "90% F 2s"], [673.5, 1012.9, 4, "100% F 1s", "DFT's"]], "BEB_cross_section_Å²": {"12 eV": 0.192, "15 eV": 1.25, "20 eV": 3.44, "30 eV": 6.6, "50 eV": 9.24, "70 eV": 9.91, "100 eV": 9.78, "200 eV": 7.97, "500 eV": 4.81, "1000 eV": 2.95}, "its_peak": {"eV": 78, "Å²": 9.95}, "BEB_rate_coefficient_for_Maxwellian_electrons_m³_per_s": {"kT = 2 eV": 1.8e-16, "kT = 3 eV": 1.7e-15, "kT = 5 eV": 1.2e-14, "kT = 10 eV": 6.6e-14}, "agreement": "Its first level, at 11.12 eV, is within 1% of ωB97M-V's vertical ionisation energy without its spin–orbit shift. Its peak is 13% above that on Hartree–Fock's levels, and its rate at kT = 3 eV is 18% above theirs."}, "in_ωB97M-V": {"dipole_moment_D": 3.2, "mean_polarisability_Å³": 8.98}, "atoms_in_ωB97X-D3(BJ)_Å": "Sb 0.000 0.000 0.000; F 0.028 1.565 -1.068; F -0.847 0.849 1.467; Br 2.294 0.214 0.853", "run_times": ["ωB97X-D3(BJ) relaxations of a neutral species, with its vibrations, and its single points in four functionals and with spin–orbit coupling, and its ions at that structure, its Hartree–Fock orbitals and its dipole in small fields, in PySCF (4 atoms): 393 s on 4 vCPUs (AMD EPYC).", "ωB97X-D3(BJ) single points of a neutral and its cation, with the neutral's Hartree–Fock orbitals and G0W0 levels, in PySCF (4 atoms): 43 s on 4 vCPUs (AMD EPYC)."]}